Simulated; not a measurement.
{"formula": "Sr2PbO4", "space_group": "Pbam", "property": "lattice thermal conductivity", "of": {"temperature_K": 300}, "method": {"name": "the phonons' Boltzmann equation with three-phonon, four-phonon and isotope scattering, and wave-like tunnelling between branches, on forces from r²SCAN", "program": "The DFT code, phono3py 4.13 and FourPhonon 1.3, with our own scripts for the force constants", "known_error": "In our test of r²SCAN near 300 K on 44 crystals that are bonded in three dimensions, it lay typically 13% above single crystals' measured values and 50% above polycrystals', and one in ten was off by a factor of 2."}, "notes": ["The conductivity is a mean over directions, for the perfect lattice as it is at 0 K, whether or not that survives to this temperature.", "The force constants were fitted to the forces in 100 randomly displaced supercells, with Born charges found by perturbation theory with r²SCAN.", "The strongest bonds set the cubic forces' share, which says little of a loosely held atom.", "The carriers' medians are weighted by the heat that each mode carries, and that of the free path needn't be the product of the other two. These medians follow whichever modes still carry the heat, so more scattering can raise them.", "Branches are counted from the lowest at each wavevector.", "The phonons' mesh has 675 wavevectors, and a listed mode's share of the heat is that of all its equivalent wavevectors together. The modes nearest Γ also stand for the longer waves that the mesh misses, so their shares, and those of the lowest frequencies, depend on the mesh.", "Tunnelling between branches is in the conductivity, and is left out of the shares of the heat and of the medians.", "Wavevectors q are in the reciprocal axes of the conventional cell.", "The vibrations are calculated without spin–orbit coupling, which can shift them with such heavy atoms.", "The remaining notes are on the crystal's structure and ground state.", "The gap in r²SCAN is typically 20 to 30% too narrow, by our tests."], "caution": "The crystal's structure or ground state is in some doubt; see the notes after the results.", "values": {"conductivity_W_per_m_K": 7.0, "conductivity_by_axis_W_per_m_K": {"a": 5.9, "b": 6.0, "c": 8.9}, "isotopically_pure_conductivity_W_per_m_K": 7.0, "conductivity_in_100_nm_grains_W_per_m_K": 4.2, "conductivity_by_axis_within_one_100_nm_grain_W_per_m_K": {"a": 3.6, "b": 3.5, "c": 5.6}, "frequency_below_which_heat_is_carried_in_100_nm_grains_cm-1": {"50%": 74, "90%": 176}, "percent_of_heat_by_the_lowest_three_branches_in_100_nm_grains": 47, "lattice_thermal_diffusivity_mm2_per_s": 3.1, "isochoric_heat_capacity_MJ_per_m3_K": 2.27, "heat_carriers": {"median_free_path_nm": 59, "median_speed_km_per_s": 2.5, "median_lifetime_ps": 21, "percent_of_heat_capacity_that_carries_half_the_heat": 0.77}, "frequency_below_which_heat_is_carried_cm-1": {"50%": 52, "90%": 143}, "percent_of_heat_by_frequency_cm-1": {"0 to 20": 9, "20 to 40": 28, "40 to 60": 21, "60 to 80": 13, "80 to 100": 6, "100 to 120": 6, "120 to 140": 6, "140 to 160": 3, "160 to 180": 2, "180 to 200": 1, "over 200": 5}, "percent_of_heat_by_branch": {"1": 17, "2": 25, "3": 23, "4": 5, "5": 6, "6": 2, "7 to 42": 21}, "modes_that_carry_the_most_heat": [{"branch": 3, "at": "q = (0, 0, 1/15)", "equivalent_wavevectors": 2, "frequency_cm-1": 33, "speed_km_per_s": 5.1, "lifetime_ps": 85, "percent_of_heat": 3.5}, {"branch": 3, "at": "q = (0, 1/5, 1/15)", "equivalent_wavevectors": 4, "frequency_cm-1": 46, "speed_km_per_s": 4.9, "lifetime_ps": 47, "percent_of_heat": 3.0}, {"branch": 2, "at": "q = (0, 0, 1/15)", "equivalent_wavevectors": 2, "frequency_cm-1": 18, "speed_km_per_s": 2.9, "lifetime_ps": 240, "percent_of_heat": 3.0}, {"branch": 3, "at": "q = (1/9, 0, 0)", "equivalent_wavevectors": 2, "frequency_cm-1": 32, "speed_km_per_s": 5.2, "lifetime_ps": 71, "percent_of_heat": 2.8}, {"branch": 2, "at": "q = (0, 1/5, 0)", "equivalent_wavevectors": 2, "frequency_cm-1": 19, "speed_km_per_s": 2.8, "lifetime_ps": 220, "percent_of_heat": 2.8}, {"branch": 2, "at": "q = (1/9, 0, 1/15)", "equivalent_wavevectors": 4, "frequency_cm-1": 28, "speed_km_per_s": 3.1, "lifetime_ps": 100, "percent_of_heat": 2.6}, {"branch": 2, "at": "q = (1/9, 1/5, 1/15)", "equivalent_wavevectors": 8, "frequency_cm-1": 33, "speed_km_per_s": 3.0, "lifetime_ps": 60, "percent_of_heat": 2.5}, {"branch": 3, "at": "q = (0, 1/5, 0)", "equivalent_wavevectors": 2, "frequency_cm-1": 30, "speed_km_per_s": 4.5, "lifetime_ps": 63, "percent_of_heat": 2.1}], "heat_capacity_weighted_anharmonic_linewidth_percent_of_frequency": 2.6, "cubic_forces_at_classical_thermal_displacements_percent_of_harmonic": 18, "four_phonon_percent_of_heat_carrying_phonons_scattering": 5, "tunnelling_percent_of_conductivity": 4}, "structure": {"cell": {"a": 6.168, "b": 10.132, "c": 3.512}, "sites": [["Sr", "4g", 0.0742, 0.3191, 0], ["Pb", "2b", 0, 0, 0.5], ["O", "4g", 0.2247, 0.0508, 0], ["O", "4h", 0.1329, 0.8072, 0.5]], "relaxed_in": "r²SCAN", "starting_structure": "a measured one from the Crystallography Open Database"}, "ground_state": {"method": "r²SCAN", "program": "dft", "energy_above_hull_meV_per_atom": 0, "magnetic_order": "none"}, "notes_on_the_results": {"notes": ["The conductivity would be 6% higher without four-phonon scattering, and 1% lower in the relaxation-time approximation.", "Our own correction for the longest sound waves, which phono3py's mesh samples poorly, gives 14% of the conductivity.", "The grains' walls are taken to scatter every phonon. The conductivity in grains includes 0.26 W/(m K) of tunnelling, which was calculated again with the walls' scattering added to the modes' widths. The values by axis within one grain include tunnelling.", "Tunnelling isn't calculated again for the mean values without four-phonon scattering and with one isotope of each element, but is held at 0.26 W/(m K).", "By the fitted force constants, the lowest optical mode at Γ is 69 cm⁻¹, moving the atoms mostly along c, with 96% of its kinetic energy on Pb; and the lowest mode of the waves that double the cell, at q = (0, 1/2, 0), is 44 cm⁻¹, moving the atoms mostly along c, with 56% of its kinetic energy on Pb, 34% on Sr and 11% on O. A mode can be low because its atoms are heavy, so these shares needn't show which atom is held most loosely.", "A separate calculation of its harmonic spectrum, by frozen waves, found no imaginary mode at its own wavevectors.", "The remaining notes are on the crystal's structure and ground state.", "Learned potentials relaxed some other structures of this formula and put them higher, and DFT didn't calculate them, so one may still be lower."]}, "run_times": {"this_property": ["Drawing of randomly displaced supercells: 1 s on 4 vCPUs (AMD EPYC).", "r²SCAN single point, 104 runs: from 9 s (42 atoms, 10 k-points) to 43 s (70 atoms, 24 k-points) on 16 vCPUs (AMD EPYC), summing to 28 min.", "r²SCAN DFPT permittivity and Born charges with their ground state (14 atoms, 72 k-points, further k-points of its own for the field's response): 85 s on 4 vCPUs (Intel Xeon Platinum 8259CL).", "phono3py and FourPhonon, phonon Boltzmann transport with three-phonon scattering and randomly sampled four-phonon processes, after a fit of force constants to given forces (14 atoms, 675 three-phonon q-points): 5.1 min on 16 vCPUs (AMD EPYC).", "Together these used 8.9 vCPU-hours."]}}